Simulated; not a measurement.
{"formula": "CrPd12Te3", "space_group": "P4/mmm", "property": "altermagnetism and spin splitting", "method": {"name": "r²SCAN", "program": "dft", "known_error": "Its classing of a given order agreed with a second analysis for all 137 antiferromagnets in our tests, so it is as sure as the calculated order and structure."}, "notes": ["In the calculated order, spins are opposed in all of the Cr–Cr pairs at 4.03 Å and in none at 5.70 Å. The real crystal's pattern can be another.", "The values leave out spin–orbit coupling.", "The remaining notes are on the crystal's structure and ground state.", "r²SCAN can give a metal moments that are too large, or that the real one lacks, and can choose the wrong order."], "values": {"is_altermagnet": false, "largest_spin_moment_within_a_sphere_μB": 3.54}, "structure": {"cell": {"a": 4.031, "c": 16.015}, "sites": [["Cr", "1a", 0, 0, 0], ["Pd", "1c", 0.5, 0.5, 0], ["Pd", "1d", 0.5, 0.5, 0.5], ["Pd", "2h", 0.5, 0.5, 0.2489], ["Pd", "4i", 0, 0.5, 0.1182], ["Pd", "4i", 0, 0.5, 0.3737], ["Te", "1b", 0, 0, 0.5], ["Te", "2g", 0, 0, 0.2382]], "relaxed_in": "r²SCAN", "starting_structure": "a calculated one from the Alexandria database"}, "ground_state": {"method": "r²SCAN", "program": "dft", "energy_above_hull_meV_per_atom": 89, "magnetic_order": "antiferromagnetic"}, "notes_on_the_results": {"notes": ["It isn't an altermagnet, since a translation takes one spin's atoms to the other's, which makes the two spins' bands the same at every k-point. None of the orders that were searched is one."]}}